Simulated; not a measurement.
{"formula": "CsCu(SO4)2", "space_group": "C2/m", "property": "effective masses", "method": {"name": "r²SCAN without spin–orbit coupling or phonons, as the bare bands' conductivity masses, averaged over each edge's carriers at 300 K", "program": "The DFT code and BoltzTraP2 26.3.1"}, "notes": ["A carrier's mass is the harmonic mean over directions.", "The distance to the next band is the least at one k-point, among the states within 0.1 eV of the edge.", "The masses are averaged over magnetic domains.", "The moments are held in their order, which a real crystal may have lost at 300 K. Another order, even of nearly the same energy, can halve or double a heavy mass.", "Values are capped at 50 mₑ. A heavier mass is only rough, and the interpolation's noise can make it far too light.", "The remaining notes are on the crystal's structure and ground state.", "r²SCAN can choose the wrong magnetic order, or give one to a crystal that really has none."], "caution": "Some of these results are doubtful; see the notes after them.", "structure": {"cell": {"a": 7.993, "b": 5.19, "c": 8.638, "beta": 97.65}, "sites": [["Cs", "2a", 0, 0, 0], ["Cu", "2c", 0, 0, 0.5], ["S", "4i", 0.3809, 0, 0.675], ["O", "4i", 0.2466, 0, 0.5403], ["O", "4i", 0.3213, 0, 0.8268], ["O", "8j", 0.0107, 0.2666, 0.3349]], "relaxed_in": "r²SCAN", "starting_structure": "a calculated one, made by putting other elements into a structure from the Materials Project or the Crystallography Open Database and relaxing it with the learned potential PET-OMat"}, "values": {"electron_mass_mₑ": 5.7, "electron_masses_by_direction_mₑ": {"along a": 3.0, "along b": 5.2, "normal to the ab plane": "over 50"}, "electron_density_of_states_mass_mₑ": 7.4, "effective_density_of_conduction_states_at_300_K_per_cm3": 5e+20, "distance_to_the_next_conduction_band_of_its_spin_eV": 0.1, "hole_mass_mₑ": 4.1, "hole_masses_by_direction_mₑ": {"along b": 1.7, "at 3° from a": 6.8, "at 3° from the normal to the ab plane": "over 50"}, "hole_density_of_states_mass_mₑ": 5.1, "effective_density_of_valence_states_at_300_K_per_cm3": 2.9e+20, "distance_to_the_next_valence_band_of_its_spin_eV": 0.06}, "ground_state": {"method": "r²SCAN", "program": "dft", "energy_above_hull_meV_per_atom": 15, "magnetic_order": "antiferromagnetic"}, "notes_on_the_results": {"notes": ["Electrons: 2.98 mₑ along a, 5.19 along b and 1600 normal to the ab plane, with a harmonic mean of 5.67. Their density-of-states mass, with all bands and valleys, is 7.38 mₑ. At the edge's own wavevector, the next band of its spin lies 0.20 eV higher. Among the states within 0.1 eV of the edge, that vertical distance falls to about 0.10 eV.", "Holes: 1.74 mₑ along b, 6.83 at 3° from a and 61 at 3° from the normal to the ab plane, with a harmonic mean of 4.07. Their density-of-states mass, with all bands and valleys, is 5.12 mₑ. At the edge's own wavevector, the next band of its spin lies 0.19 eV lower. Among the states within 0.1 eV of the edge, that vertical distance falls to about 0.06 eV.", "The gap of these bands, 0.76 eV, is well under HSE06's, 1.86, but HSE06 can overstate the gaps of such compounds, so either may be the nearer.", "The magnetic cell is twice as large as the crystal's primitive cell. That folds the bands, so the next band can be the same one, brought from another wavevector.", "The remaining notes are on the crystal's structure and ground state.", "Without a U, the gap in r²SCAN of a compound with moments on an open d shell can be several times too narrow."], "on_the_method": {"known_error": "We have no test on magnets or on bands as narrow as its electrons' and holes', whose masses depend strongly on the functional, and whose real carriers often hop as small polarons."}}, "run_times": {"this_property": ["r²SCAN single point with band energies, 5 runs (24 atoms, 128 k-points, spin-polarised): from 48 s (bands at 47 k-points) to 2.5 min (bands at 320 k-points) on 16 vCPUs (Intel Xeon), summing to 7.5 min.", "BoltzTraP2, band interpolation and Boltzmann transport (24 atoms, 20 bands, 388 irreducible k-points): 15 s on 4 vCPUs (AMD EPYC).", "Together these used 2.0 vCPU-hours."]}}